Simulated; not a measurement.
{"formula": "Mg3MnRh3", "space_group": "R-3m", "property": "electric field gradients and quadrupole couplings", "method": {"name": "r²SCAN", "program": "dft", "known_error": "In our tests on 74 crystals, none a known magnet or with a U, 83 quadrupole couplings lay typically 10% from the measured ones, but small ones can be far off, and in four salts with nearly degenerate d orbitals Fe's Mössbauer splittings were mostly 1.6 to 3 times too large."}, "notes": ["The gradients are for atoms at rest. Vzz is the tensor's principal value of largest size. A coupling is the size of eQVzz/h, for the isotope's tabulated quadrupole moment Q (Stone, IAEA, INDC(NDS)-0833, 2021).", "The remaining notes are on the crystal's structure and ground state.", "r²SCAN can give a metal moments that are too large, or that the real one lacks, and can choose the wrong order."], "caution": "Some of these results are doubtful; see the notes after them.", "values": {"sites": {"Mg": {"Vzz_1e21_V_per_m2": 2.54, "asymmetry": 0.09, "isotope": "25Mg", "quadrupole_coupling_size_MHz": 12.2, "highest_NQR_line_MHz": 3.66}, "Mn": {"Vzz_1e21_V_per_m2": 6.31, "asymmetry": 0.11, "Vzz_axis": "along c", "isotope": "55Mn", "quadrupole_coupling_size_MHz": 50.3, "highest_NQR_line_MHz": 15.1}, "Rh": {"Vzz_1e21_V_per_m2": 6.93, "asymmetry": 0.04}}}, "structure": {"cell": {"a": 8.616, "c": 5.353}, "sites": [["Mg", "9d", 0.5, 0, 0.5], ["Mn", "3b", 0, 0, 0.5], ["Rh", "9e", 0.5, 0, 0]], "relaxed_in": "r²SCAN", "starting_structure": "a calculated one from the Alexandria database"}, "ground_state": {"method": "r²SCAN", "program": "dft", "energy_above_hull_meV_per_atom": 51, "magnetic_order": "antiferromagnetic"}, "notes_on_the_results": {"notes": ["By Löwdin's projections, Mn's d orbitals hold 5.44 electrons, and dxy + dx²−y² − (dxz + dyz)/2 − dz² is +0.07, with z along the axis of Vzz. These counts move charge from anions to cations, so they compare only between sites with like neighbours, and to about 0.03 electron. A positive imbalance makes Vzz more positive, but uneven p orbitals, which aren't counted, often outweigh it.", "At Mg and Rh, a coarser mesh of k-points may change the gradient by up to a quarter, or by 0.04 × 10²¹ V/m² where it is small.", "The gradients are those of the magnetic state, whose order, uneven filling of the orbitals or slight distortion can give a site a gradient or an asymmetry that the structure's symmetry forbids. Where it makes a site's atoms differ, the largest is given. Vzz runs from +5.70 to +6.93 at Rh. An NQR line leaves out the hyperfine field of that order, which would split it.", "The remaining notes are on the crystal's structure and ground state.", "A non-collinear magnetic order, of which none was calculated, is likely to be lower."]}, "run_times": {"this_property": ["r²SCAN single point with electric field gradients, 2 runs (14 atoms, spin-polarised): 36 s (384 k-points) and 65 s (864 k-points) on 16 vCPUs (AMD EPYC).", "r²SCAN single point (14 atoms, 500 k-points, spin-polarised): 45 s on 16 vCPUs (AMD EPYC).", "Together these used 39 vCPU-minutes."]}}